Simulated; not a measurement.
{"formula": "BaNiUS3", "space_group": "Cmcm", "property": "Bader charges", "method": {"name": "r²SCAN, with Bader's analysis of the density", "program": "our DFT code", "known_error": "In our tests on over 100 crystals, our DFT code's and VASP's mean charges of an element differed by 0.01 e in the median, and by about 0.3 e at most, in perchlorates, where our DFT code's match a calculation with all the electrons."}, "notes": ["A Bader charge is not an oxidation state: in a salt it's usually smaller, and in an alloy it also counts how the atoms share the space.", "Our own script averages the atoms' charges, and gives any maximum of the density on a bond between two like atoms of a non-metal or metalloid to those atoms.", "The values leave out spin–orbit coupling.", "The remaining notes are on the crystal's structure and ground state.", "A partly filled 5f shell has several states in r²SCAN, and a calculation can end in one that is up to 0.1 eV per atom above the lowest, with another gap and another ranking of the magnetic orders.", "The ground state's moments on uranium are the spins alone, without the orbital moments that spin–orbit coupling brings. The real moments on uranium, and their order, may be quite different, or they may vanish.", "r²SCAN puts the filled 5f levels of uranium too high and the empty ones too low, so the real gap may be much wider than r²SCAN's.", "The ground state's two gaps alone don't show whether spin–orbit coupling has inverted the bands.", "r²SCAN can choose the wrong magnetic order, or give one to a crystal that really has none."], "caution": "The crystal's structure or ground state is in some doubt; see the notes after the results.", "values": {"mean_charges_e": {"Ba": 1.45, "Ni": 0.24, "U": 1.96, "S": -1.22}, "mean_basin_volumes_Å3": {"Ba": 25.9, "Ni": 13.3, "U": 19.5, "S": 26.0}}, "structure": {"cell": {"a": 3.964, "b": 13.505, "c": 10.217}, "sites": [["Ba", "4c", 0, 0.2599, 0.25], ["Ni", "4c", 0, 0.53, 0.25], ["U", "4a", 0, 0, 0], ["S", "4c", 0, 0.9391, 0.25], ["S", "8f", 0, 0.3684, 0.571]], "relaxed_in": "r²SCAN", "starting_structure": "a calculated one from the Alexandria database"}, "ground_state": {"method": "r²SCAN", "program": "our DFT code", "energy_above_hull_meV_per_atom": 0, "magnetic_order": "ferrimagnetic", "kind_of_order_is_decided_in_this_method": false}, "notes_on_the_results": {"notes": ["The remaining notes are on the crystal's structure and ground state.", "The magnetic order is undecided, since the lowest states are too close to rank with confidence.", "The gap depends on the order: in r²SCAN and on the same k-points, another state, with opposed spins and no net moment, has a gap that is 0.19 eV wider."]}, "run_times": {"this_property": ["Our DFT code, r²SCAN single point with Bader charges (12 atoms, 180 k-points, spin-polarised): 74 s on 16 vCPUs (Intel Xeon)."]}}